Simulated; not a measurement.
{"formula": "CaMgCoF6", "space_group": "P-31c", "property": "lattice thermal conductivity", "of": {"temperature_K": 600}, "method": {"name": "the phonons' Boltzmann equation with three-phonon, four-phonon and isotope scattering but none by spins, and wave-like tunnelling between branches, on forces from r²SCAN+U", "program": "The DFT code, phono3py 4.13 and FourPhonon 1.3, with our own scripts for the force constants", "known_error": "In our tests near 300 K, some in PBEsol, crystals that were too anharmonic for this method or had imaginary modes came out at 0.3 to 4 times the measured value."}, "notes": ["The crystal is taken as perfectly ordered, and any mixing of its elements on one kind of site, as in a solid solution, would usually lower the conductivity, and greatly if their masses differ widely.", "The forces are those of the ferromagnetic state that was calculated, at 0 K. Heat that the spins carry is left out, and so is their scattering of phonons. That scattering would lower the lattice's part, above all where the spins are disordered. In our test at 300 K, MnF₂, MnO and MnTe, and NiO and Fe₂O₃ with a U, came out at 0.7 to 1.4 times their measured conductivities, but Cr₂O₃ at 3.4 times.", "Wavevectors q are in the reciprocal axes of the conventional cell.", "The remaining notes are on the crystal's structure and ground state.", "In our tests on five chlorides and bromides, the gap in r²SCAN with a U was up to 1.5 eV too narrow. We have tested no fluoride, whose gap may be several eV too narrow.", "r²SCAN+U can choose the wrong magnetic order, or give one to a crystal that really has none."], "caution": "Some of these results are doubtful; see the notes after them.", "structure": {"cell": {"a": 5.242, "c": 9.667}, "sites": [["Ca", "2b", 0, 0, 0], ["Mg", "2c", "1/3", "2/3", 0.25], ["Co", "2d", "2/3", "1/3", 0.25], ["F", "12i", 0.0085, 0.3553, 0.1389]], "relaxed_in": "r²SCAN+U (U = 2.3 eV on Co)", "starting_structure": "a calculated one from the Alexandria database"}, "values": {"conductivity_W_per_m_K": null}, "ground_state": {"method": "r²SCAN+U", "program": "dft", "energy_above_hull_meV_per_atom": 26, "magnetic_order": "ferromagnetic", "kind_of_order_is_decided_in_this_method": false}, "notes_on_the_results": {"notes": ["The conductivity isn't settled, since in displacements as large as thermal motion's at 600 K the cubic forces are 30.1% of the harmonic ones, and we trust force constants of the lattice at rest only up to 30%. Its phonons' widths are on average 4.6% of their frequencies. The fitted force constants give no imaginary phonon.", "The solution itself came to 3.16 W/(m K), as a mean over directions. That and the figures below may be far off, and count as no values. In our tests, crystals that were too anharmonic mostly came out at 0.4 to 0.9 times their measured conductivities, but CuI at 4 times. The force constants were fitted to the forces in 78 randomly displaced supercells, with Born charges found by perturbation theory with PBEsol+U, on the crystal as relaxed in that, with a U of 3.32 eV on Co.", "By direction, the solution came to 3.51 W/(m K) in the plane of a and b, and 2.47 along c.", "The heat capacity is 3.10 MJ/(m³ K). In displacements as large as classical thermal motion's, the cubic forces are 30% of the harmonic ones. The strongest bonds set that figure, which says little of a loosely held atom. Over all the modes, most of which carry little heat, the phonons' widths are on average 4.6% of their frequencies. Four-phonon collisions make 15% of the scattering of those that carry the heat.", "Half of the heat is carried by phonons below 66 cm⁻¹, and nine tenths below 213, in a spectrum that reaches 548. Half is carried by free paths of over 11 nm, in modes that hold 0.97% of the heat capacity. Half is carried by phonons that are faster than 2.9 km/s, and half by those that live longer than 3.3 ps. These medians follow whichever modes still carry the heat, so more scattering can raise them.", "By frequency, in steps of 50 cm⁻¹ from zero, the shares of the heat are 27, 43, 11, 7, 4 and 3%, with 5% above 300. By branch, counted from the lowest at each wavevector, the first 6 carry 22, 18, 22, 4, 6 and 2%, and the other 48 together 25%.", "These are the 8 modes with the largest shares of the heat on this mesh of 405 wavevectors, each with its number of equivalent wavevectors, its frequency, speed and lifetime, and their joint share: branch 3 at q = (1/9, 0, 0), ×6, 51 cm⁻¹, 6.2 km/s, 9.3 ps, 7.5%; branch 1 at q = (1/9, 0, 1/5), ×12, 29 cm⁻¹, 2.9 km/s, 20 ps, 5.9%; branch 3 at q = (1/9, 0, 1/5), ×12, 66 cm⁻¹, 5.7 km/s, 4.1 ps, 4.5%; branch 2 at q = (1/9, 0, 1/5), ×12, 36 cm⁻¹, 3.7 km/s, 8.7 ps, 4.1%; branch 1 at q = (1/9, 0, 0), ×6, 24 cm⁻¹, 2.9 km/s, 19 ps, 3.3%; branch 2 at q = (1/9, 0, 0), ×6, 32 cm⁻¹, 3.8 km/s, 9.6 ps, 2.9%; branch 3 at q = (0, 0, 1/5), ×2, 35 cm⁻¹, 4.9 km/s, 16 ps, 2.4%; branch 1 at q = (1/9, 0, 2/5), ×12, 43 cm⁻¹, 3.0 km/s, 7.5 ps, 1.8%. The modes nearest Γ also stand for the longer waves that the mesh misses, so their shares, and those of the lowest frequencies, depend on the mesh. The four-phonon rates are sampled at random, so the lifetime and share of a mode that is scattered mostly that way can be far off.", "It would be 14% higher without four-phonon scattering, the same with one isotope of each element, and the same by relaxation times, which treat every collision as resisting the flow. Tunnelling between modes gives 25% of it, or 0.78 W/(m K), which is left out of the shares of the heat above. Our own correction for the longest sound waves, which phono3py's mesh samples poorly, gives 10% of the conductivity. In grains of 100 nm, whose walls scatter every phonon, it is 2.75 W/(m K), or 87% as much. That includes 0.79 W/(m K) of tunnelling, which was calculated again with the walls' scattering added to the modes' widths. Of the heat in those grains, tunnelling aside, half is carried below 77 cm⁻¹ and nine tenths below 240, and the lowest three branches carry 56%. With tunnelling, the conductivity within such a grain is 3.05 W/(m K) along a, 3.05 along b and 2.16 along c. Tunnelling isn't calculated again for the mean values without four-phonon scattering and with one isotope of each element, but is held at 0.78 W/(m K).", "By the fitted force constants, the lowest optical mode at Γ is 100 cm⁻¹, moving the atoms mostly perpendicular to c, with 56% of its kinetic energy on F, 33% on Co and 11% on Mg; and the lowest mode of the waves that double the cell, at M, is 60 cm⁻¹, with 34% of its kinetic energy on Co, 30% on Ca and 29% on F. A mode can be low because its atoms are heavy, so these shares needn't show which atom is held most loosely.", "At 600 K its phonons are strongly damped. Heat then also shifts their frequencies, which is left out, and can change the value by a third or more.", "A separate calculation of its harmonic spectrum, by frozen waves, found no imaginary mode at its own wavevectors.", "The remaining notes are on the crystal's structure and ground state.", "The magnetic order is undecided, since the lowest states are too close to rank with confidence."]}, "run_times": {"this_property": ["Drawing of randomly displaced supercells: 2 s on 4 vCPUs (AMD EPYC).", "r²SCAN+U single point, 82 runs (spin-polarised): from 16 s (54 atoms, 6 k-points) to 68 s (90 atoms, 2×2×2 k-mesh) on 16 vCPUs, summing to 52 min.", "PBEsol+U single point, 5 runs (18 atoms, spin-polarised): from 8 s (32 k-points, light settings) to 24 s (196 k-points) on 4 vCPUs (AMD EPYC), summing to 62 s.", "PBEsol+U search for the lowest filling of the orbitals, 2 runs (18 atoms, 12 k-points, spin-polarised, light settings): 5 to 42 s each on 4 vCPUs (AMD EPYC).", "PBEsol+U relaxation (18 atoms, 48 k-points, spin-polarised, 4 steps): 16 s on 4 vCPUs (AMD EPYC).", "PBEsol+U single point with band energies (18 atoms, 196 k-points, bands at 53 k-points, spin-polarised): 14 s on 16 vCPUs (AMD EPYC).", "PBEsol+U single point with band energies (18 atoms, 196 k-points, bands at 9 k-points, spin-polarised): 25 s on 4 vCPUs (AMD EPYC).", "PBEsol+U DFPT permittivity and Born charges with their ground state (18 atoms, 48 k-points, spin-polarised): 1.8 min on 16 vCPUs (AMD EPYC).", "phono3py and FourPhonon, phonon Boltzmann transport with three-phonon scattering and randomly sampled four-phonon processes, after a fit of force constants to given forces (18 atoms, 405 three-phonon q-points): 3.4 min on 16 vCPUs (AMD EPYC).", "Together these used 15 vCPU-hours."]}}